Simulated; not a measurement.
{"formula": "V6CrFe", "space_group": "C2/m", "property": "magnetocrystalline anisotropy and orbital moments", "method": {"name": "r²SCAN with spin–orbit coupling, in the projected form, by second variation, summed by tetrahedra, without the spins' canting", "program": "dft", "known_error": "On 20 ferromagnetic metals in our tests, given their measured structures and orders, it had the measured easy direction for 16 and the anisotropy constant within a factor of two for 10, but another order can reverse its sign. r²SCAN has no unique form for spins that can tilt. On 60 random magnets with small cells, in the DFT code but with smearing, older PAW data and coarser k-meshes, the spin–orbit part in its multicollinear form, which we trust less, differed from the projected form's by a median of 21%, and had the other sign for 6."}, "notes": ["In the calculated order, spins are opposed in all of the Cr–V2 pairs at 2.53 Å and in all of the Fe–V2 pairs at 2.53 Å. An element's sites are numbered as they come in the structure. The real crystal's pattern can be another.", "The anisotropy is for 0 K, and includes the dipolar energy. We haven't tested the orbital moments against measurements.", "The remaining notes are on the crystal's structure and ground state.", "r²SCAN can give a metal moments that are too large, or that the real one lacks, and can choose the wrong order."], "values": {"anisotropy_constant_MJ_per_m3": 0.21, "anisotropy_energy_meV_per_magnetic_atom": 0.022, "easy_axis": "[0.83 0 1]", "hard_axis": "[1 0 −0.81]", "direction_is_clear_of_the_k_point_error": true, "orbital_moments_μB": {"spins along [0.83 0 1]": {"V1": -0.002, "V2": -0.013, "Cr": -0.012, "Fe": 0.037}, "spins along b": {"V1": 0.005, "V2": -0.011, "Cr": -0.018, "Fe": 0.038}}}, "structure": {"cell": {"a": 5.08, "b": 8.197, "c": 4.984, "beta": 98.58}, "sites": [["V", "4i", 0.2484, 0, 0.4986], ["V", "8j", 0.1245, 0.25, 0.7502], ["Cr", "2a", 0, 0, 0], ["Fe", "2b", 0, 0.5, 0]], "relaxed_in": "r²SCAN", "starting_structure": "a calculated one from the Alexandria database"}, "ground_state": {"method": "r²SCAN", "program": "dft", "energy_above_hull_meV_per_atom": null, "magnetic_order": "antiferromagnetic"}, "notes_on_the_results": {"notes": ["Spin–orbit coupling is added to the collinear state by second variation. In r²SCAN the spin moments within atomic spheres are V2 ±0.79, Cr ±1.70, Fe ±2.04 μB. The magnetic atoms are taken to be those of V2, Cr and Fe.", "The easiest direction is [0.83 0 1]. Spins along b cost 0.0220 meV per magnetic atom more, and along [1 0 −0.81], the hardest, 0.0365. The barrier between the first two is K = 0.206 MJ/m³, to within about 0.002 from the k-points and how they are summed.", "In meV per magnetic atom, the energy along b less that along [0.83 0 1] is made of +0.0169 from spin–orbit coupling in second variation with smearing, −0.0003 from removing the smearing and +0.0054 from the dipolar fields between the atoms (without a sample's shape). Half the change in each element's spin–orbit energy is V +0.0054, Cr +0.0030, Fe +0.0085. That splits what two elements cause together equally between them, and would add up to the first part if second order were exact.", "Orbital moments are means over a site's atoms, projected on orthogonalised (Löwdin) atomic orbitals, in second variation, and positive where parallel to the atom's spin.", "The dipolar part is summed over the spin density of the run without spin–orbit coupling. It leaves out each atom's field on itself, taking an atom to be all the points that lie nearest to it. With touching spheres as the atoms, it would be +0.0056 meV per magnetic atom, in place of +0.0054.", "In its projected form, r²SCAN sees the spin density only along the direction that is being tested, so a tilt of the spins away from that direction has no exchange field. Symmetry lets the spins cant when they lie along some of these directions. The projected form leaves out the energy of that canting, which can exceed the whole anisotropy, and reverse its sign.", "The finest k-mesh has 1,792 points. The directions' energies are summed on it by tetrahedra, which have no smearing but converge more slowly with the k-mesh. The density, the spin and orbital moments and the elements' shares have a Gaussian smearing of 0.1 eV. The PAW data and the cutoff, of 561 eV, are the defaults of the DFT code.", "The remaining notes are on the crystal's structure and ground state.", "The energy above the hull isn't given."]}, "run_times": {"this_property": ["r²SCAN single point (16 atoms, 224 k-points, spin-polarised): 29 s on 8 vCPUs (Intel Xeon).", "NumPy and SciPy, dipolar sum over the spin density: 4 s on 8 vCPUs (Intel Xeon).", "r²SCAN single point with force-theorem magnetic anisotropy, continued from the converged state (16 atoms, 224 k-points, 1,792-point k-mesh for the non-self-consistent bands, spin-polarised): 10 min on 8 vCPUs (Intel Xeon).", "Together these used 88 vCPU-minutes."]}}